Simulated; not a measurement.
{"series": "Ions by the loss of iPr-amd from MCl2(iPr-amd), in the gas", "what_changes": "the central atom, M", "about": "These values are gathered from the members' own records, and the series may have further members that aren't given here. A pair of members is compared in the methods that have both. The methods disagree on it if two put it in opposite orders, each by more than any stated margin, and it's otherwise too close to tell if one is within that margin. Signs are counted likewise. A percentage is null where the mean size is within the margin. Agreement between methods doesn't show that they're right.", "quantities": [{"quantity": "the threshold at 0 K of dissociative attachment, with the electron on what is lost, in eV", "methods_and_checks": ["A threshold is the least energy that an electron has to bring for the parts at rest, with no barrier or resonance calculated, and a negative one means that the step gives out energy. Single points in PySCF, in a triple-zeta basis with diffuse functions (quadruple zeta for CCSD(T)), on ωB97X-D3(BJ) structures, with a shared spin–orbit shift and, unless the value is vertical, zero-point energy. A member may never have been made. Each ion has the lowest form that any start reached. Other isomers weren't searched for, and may lie lower. Thresholds of attachment aren't checked against measurements."], "members": [{"member": "e⁻ + BCl2(iPr-amd) → BCl2 + iPr-amd⁻", "ωB97M-V": 3.61, "PBE0-D3(BJ)": 3.54, "r²SCAN-D4": 3.2, "B2GP-PLYP-D3(BJ)": 3.49}, {"member": "e⁻ + AlCl2(iPr-amd) → AlCl2 + iPr-amd⁻", "ωB97M-V": 3.62, "PBE0-D3(BJ)": 3.52, "r²SCAN-D4": 3.4, "B2GP-PLYP-D3(BJ)": 3.6}, {"member": "e⁻ + GaCl2(iPr-amd) → GaCl2 + iPr-amd⁻", "ωB97M-V": 2.37, "PBE0-D3(BJ)": 2.38, "r²SCAN-D4": 2.27, "B2GP-PLYP-D3(BJ)": 2.53}, {"member": "e⁻ + InCl2(iPr-amd) → InCl2 + iPr-amd⁻", "ωB97M-V": 1.8, "PBE0-D3(BJ)": 1.74, "r²SCAN-D4": 1.63, "B2GP-PLYP-D3(BJ)": 1.87}], "agreement": {"margin": 0.05, "all methods": {"on_each_member's_sign": {"agree": 4, "disagree": 0}, "on_each_pair's_order": {"agree": 5, "disagree": 0, "too_close_to_tell": 1}}, "PBE0-D3(BJ) against ωB97M-V": {"on_each_member's_sign": {"agree": 4, "disagree": 0}, "on_each_pair's_order": {"agree": 5, "disagree": 0, "too_close_to_tell": 1}, "mean_difference": -0.055, "mean_absolute_difference_as_percent_of_the_mean_size": 2.1, "mean_absolute_difference_in_changes_between_members_as_percent_of_their_mean_size": 5.1}, "r²SCAN-D4 against ωB97M-V": {"on_each_member's_sign": {"agree": 4, "disagree": 0}, "on_each_pair's_order": {"agree": 5, "disagree": 0, "too_close_to_tell": 1}, "mean_difference": -0.225, "mean_absolute_difference_as_percent_of_the_mean_size": 7.9, "mean_absolute_difference_in_changes_between_members_as_percent_of_their_mean_size": 14.6}, "B2GP-PLYP-D3(BJ) against ωB97M-V": {"on_each_member's_sign": {"agree": 4, "disagree": 0}, "on_each_pair's_order": {"agree": 5, "disagree": 0, "too_close_to_tell": 1}, "mean_difference": 0.0225, "mean_absolute_difference_as_percent_of_the_mean_size": 3.2, "mean_absolute_difference_in_changes_between_members_as_percent_of_their_mean_size": 13.9}}}, {"quantity": "the threshold at 0 K of dissociative ionisation, in eV", "methods_and_checks": ["A threshold is the least energy that an electron has to bring for the parts at rest, with no barrier or resonance calculated, and a negative one means that the step gives out energy. Single points in PySCF, in a triple-zeta basis with diffuse functions (quadruple zeta for CCSD(T)), on ωB97X-D3(BJ) structures, with a shared spin–orbit shift and, unless the value is vertical, zero-point energy. A member may never have been made. Each ion has the lowest form that any start reached. Other isomers weren't searched for, and may lie lower. The check that follows covers only the members that are marked as within it. On 16 measured thresholds of dissociative ionisation (of halomethanes, three hydrides and three carbonyls), ωB97M-V is off by a mean of 0.25 eV (2.1%), which passes the limit of 3% that was set beforehand, as do its trends."], "members": [{"member": "e⁻ + BCl2(iPr-amd) → BCl2⁺ + iPr-amd + 2 e⁻", "ωB97M-V": 12.71, "PBE0-D3(BJ)": 12.76, "r²SCAN-D4": 12.47, "B2GP-PLYP-D3(BJ)": 12.78}, {"member": "e⁻ + AlCl2(iPr-amd) → AlCl2⁺ + iPr-amd + 2 e⁻", "ωB97M-V": 13.25, "PBE0-D3(BJ)": 13.24, "r²SCAN-D4": 13.14, "B2GP-PLYP-D3(BJ)": 13.4}, {"member": "e⁻ + GaCl2(iPr-amd) → GaCl2⁺ + iPr-amd + 2 e⁻", "ωB97M-V": 12.39, "PBE0-D3(BJ)": 12.34, "r²SCAN-D4": 12.33, "B2GP-PLYP-D3(BJ)": 12.63}, {"member": "e⁻ + InCl2(iPr-amd) → InCl2⁺ + iPr-amd + 2 e⁻", "ωB97M-V": 11.78, "PBE0-D3(BJ)": 11.67, "r²SCAN-D4": 11.66, "B2GP-PLYP-D3(BJ)": 11.99}], "agreement": {"margin": 0.05, "all methods": {"on_each_member's_sign": {"agree": 4, "disagree": 0}, "on_each_pair's_order": {"agree": 6, "disagree": 0}}, "PBE0-D3(BJ) against ωB97M-V": {"on_each_member's_sign": {"agree": 4, "disagree": 0}, "on_each_pair's_order": {"agree": 6, "disagree": 0}, "mean_difference": -0.03, "mean_absolute_difference_as_percent_of_the_mean_size": 0.4, "mean_absolute_difference_in_changes_between_members_as_percent_of_their_mean_size": 11.0}, "r²SCAN-D4 against ωB97M-V": {"on_each_member's_sign": {"agree": 4, "disagree": 0}, "on_each_pair's_order": {"agree": 6, "disagree": 0}, "mean_difference": -0.132, "mean_absolute_difference_as_percent_of_the_mean_size": 1.1, "mean_absolute_difference_in_changes_between_members_as_percent_of_their_mean_size": 11.6}, "B2GP-PLYP-D3(BJ) against ωB97M-V": {"on_each_member's_sign": {"agree": 4, "disagree": 0}, "on_each_pair's_order": {"agree": 6, "disagree": 0}, "mean_difference": 0.167, "mean_absolute_difference_as_percent_of_the_mean_size": 1.3, "mean_absolute_difference_in_changes_between_members_as_percent_of_their_mean_size": 12.1}}}, {"quantity": "the threshold at 0 K of dissociative attachment, with the electron on what remains, in eV", "methods_and_checks": ["A threshold is the least energy that an electron has to bring for the parts at rest, with no barrier or resonance calculated, and a negative one means that the step gives out energy. Single points in PySCF, in a triple-zeta basis with diffuse functions (quadruple zeta for CCSD(T)), on ωB97X-D3(BJ) structures, with a shared spin–orbit shift and, unless the value is vertical, zero-point energy. A member may never have been made. Each ion has the lowest form that any start reached. Other isomers weren't searched for, and may lie lower. Thresholds of attachment aren't checked against measurements."], "members": [{"member": "e⁻ + BCl2(iPr-amd) → BCl2⁻ + iPr-amd", "ωB97M-V": 4.08, "PBE0-D3(BJ)": 4.15, "r²SCAN-D4": 3.9, "B2GP-PLYP-D3(BJ)": 4.26}, {"member": "e⁻ + AlCl2(iPr-amd) → AlCl2⁻ + iPr-amd", "ωB97M-V": 3.09, "PBE0-D3(BJ)": 3.07, "r²SCAN-D4": 3.1, "B2GP-PLYP-D3(BJ)": 3.34}, {"member": "e⁻ + GaCl2(iPr-amd) → GaCl2⁻ + iPr-amd", "ωB97M-V": 1.16, "PBE0-D3(BJ)": 1.19, "r²SCAN-D4": 1.12, "B2GP-PLYP-D3(BJ)": 1.49}, {"member": "e⁻ + InCl2(iPr-amd) → InCl2⁻ + iPr-amd", "ωB97M-V": 0.38, "PBE0-D3(BJ)": 0.31, "r²SCAN-D4": 0.22, "B2GP-PLYP-D3(BJ)": 0.52}], "agreement": {"margin": 0.05, "all methods": {"on_each_member's_sign": {"agree": 4, "disagree": 0}, "on_each_pair's_order": {"agree": 6, "disagree": 0}}, "PBE0-D3(BJ) against ωB97M-V": {"on_each_member's_sign": {"agree": 4, "disagree": 0}, "on_each_pair's_order": {"agree": 6, "disagree": 0}, "mean_difference": 0.0025, "mean_absolute_difference_as_percent_of_the_mean_size": 2.2, "mean_absolute_difference_in_changes_between_members_as_percent_of_their_mean_size": 3.6}, "r²SCAN-D4 against ωB97M-V": {"on_each_member's_sign": {"agree": 4, "disagree": 0}, "on_each_pair's_order": {"agree": 6, "disagree": 0}, "mean_difference": -0.0925, "mean_absolute_difference_as_percent_of_the_mean_size": 4.5, "mean_absolute_difference_in_changes_between_members_as_percent_of_their_mean_size": 5.3}, "B2GP-PLYP-D3(BJ) against ωB97M-V": {"on_each_member's_sign": {"agree": 4, "disagree": 0}, "on_each_pair's_order": {"agree": 6, "disagree": 0}, "mean_difference": 0.225, "mean_absolute_difference_as_percent_of_the_mean_size": 10.3, "mean_absolute_difference_in_changes_between_members_as_percent_of_their_mean_size": 4.9}}}]}